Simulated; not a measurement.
{"formula": "La2SnSb", "space_group": "Cmcm", "property": "plasma frequency and Fermi velocity", "method": {"name": "r²SCAN+rVV10", "program": "The DFT code and BoltzTraP2 26.3.1", "known_error": "In our tests on 28 metals, its plasma frequencies missed the measured ones by 13% in the median and were mostly too high, most of all in the magnets Fe and FeSn, at 1.7 and 2.6 times the measured."}, "notes": ["BoltzTraP2 interpolated the bands from 371 irreducible k-points. The sums over the Fermi surface are at 300 K, without spin–orbit coupling. The plasma frequency is Drude's, unscreened. All electrons are taken to have one mean free path λ, which isn't calculated. Correlations that make electrons heavier are left out."], "values": {"plasma_frequency_eV": 2.05, "rms_fermi_velocity_1e5_m_per_s": 3.21, "resistivity_times_mean_free_path_1e-16_ohm_m2": 42.8, "lowest_plasma_frequency_eV": 1.67, "highest_plasma_frequency_eV": 2.59, "resistivity_times_mean_free_path_along_best_axis_1e-16_ohm_m2": 25.2, "resistivity_times_mean_free_path_along_worst_axis_1e-16_ohm_m2": 66.0}, "structure": {"cell": {"a": 4.729, "b": 25.18, "c": 4.504}, "sites": [["La", "4c", 0, 0.0637, 0.25], ["La", "4c", 0, 0.3156, 0.25], ["Sn", "4c", 0, 0.4575, 0.25], ["Sb", "4c", 0, 0.1882, 0.25]], "relaxed_in": "r²SCAN+rVV10", "starting_structure": "a calculated one from the Alexandria database"}, "ground_state": {"method": "r²SCAN+rVV10", "program": "dft", "energy_above_hull_meV_per_atom": 14, "magnetic_order": "none"}, "notes_on_the_results": {"notes": ["The plasma frequency is 2.59 eV along c, 1.76 along b and 1.67 along a, with a root mean square of 2.05. On their own k-mesh, these sums have 0.52 states per eV and atom at the Fermi level.", "The resistivity times λ is 25.2 × 10⁻¹⁶ Ω m² along c, 65.5 along b and 66.0 along a, with a harmonic mean of 42.8."]}, "run_times": {"this_property": ["r²SCAN+rVV10 single point with band energies, 5 runs (8 atoms, 243 k-points): from 12 s (bands at 65 k-points) to 24 s (bands at 320 k-points) on 16 vCPUs, summing to 82 s.", "BoltzTraP2, band interpolation and Boltzmann transport, 3 runs (8 atoms): from 4 s (4 bands, 65 irreducible k-points) to 4 s (5 bands, 371 irreducible k-points) on 4 vCPUs, summing to 12 s.", "Together these used 23 vCPU-minutes."]}}